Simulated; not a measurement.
{"formula": "In2Se3", "space_group": "Cc", "property": "Raman spectrum", "method": {"name": "harmonic modes at Γ, from force constants by displacements in r²SCAN+rVV10, and Born charges and Raman tensors by perturbation theory in r²SCAN, with Placzek's formula for a powder's areas at 532 nm and 300 K, off resonance", "program": "The DFT code, with our own scripts for the modes, their symmetries and their areas", "known_error": "In our tests on 40 insulators, half of 110 measured Raman lines were met within 1.4%, and nine in ten within 7%; the line of largest area was the one that is measured strongest in 8 of 10 crystals (whose spectra we took from memory), and no efficiency was set against a measured one."}, "notes": ["Strongest means of largest area. Widths aren't calculated, and a narrow line may stand taller.", "Only a few kinds of bond are examined in naming a mode's motion, so it may also stretch others.", "Stability away from Γ wasn't calculated."], "caution": "Some of these results are doubtful; see the notes after them.", "values": {"lines_allowed_by_symmetry": 27, "strongest_line_cm-1": 140, "strongest_line_percent_of_area": 51, "strongest_line_efficiency_1e-9_per_cm_per_sr": 7400, "total_efficiency_1e-9_per_cm_per_sr": 15000, "lines": [{"frequency_cm-1": 37, "symmetry": "A″", "area_percent_of_strongest": null, "kinetic_energy_and_motion": "In 56%, Se 44%"}, {"frequency_cm-1": 42, "symmetry": "A′", "area_percent_of_strongest": null, "kinetic_energy_and_motion": "Se 55%, In 45%"}, {"frequency_cm-1": 49, "symmetry": "A″", "area_percent_of_strongest": null, "kinetic_energy_and_motion": "Se 85%, In 15%"}, {"frequency_cm-1": 58, "symmetry": "A′", "area_percent_of_strongest": 18, "kinetic_energy_and_motion": "Se 69%, In 31%"}, {"frequency_cm-1": 61, "symmetry": "A′", "area_percent_of_strongest": 6, "kinetic_energy_and_motion": "In 58%, Se 42%"}, {"frequency_cm-1": 68, "symmetry": "A″", "area_percent_of_strongest": 3, "kinetic_energy_and_motion": "In 62%, Se 38%"}, {"frequency_cm-1": 77, "symmetry": "A′", "area_percent_of_strongest": 19, "kinetic_energy_and_motion": "In 55%, Se 45%"}, {"frequency_cm-1": 79, "symmetry": "A″", "area_percent_of_strongest": 5, "kinetic_energy_and_motion": "Se 56%, In 44%"}, {"frequency_cm-1": 86, "symmetry": "A″", "area_percent_of_strongest": 1, "kinetic_energy_and_motion": "In 61%, Se 39%"}, {"frequency_cm-1": 88, "symmetry": "A′", "area_percent_of_strongest": 5, "kinetic_energy_and_motion": "In 61%, Se 39%"}, {"frequency_cm-1": 99, "symmetry": "A″", "area_percent_of_strongest": 2, "kinetic_energy_and_motion": "Se 56%, In 44%"}, {"frequency_cm-1": 140, "symmetry": "A′", "area_percent_of_strongest": 100, "kinetic_energy_and_motion": "Se 91%"}, {"frequency_cm-1": 168, "symmetry": "A″", "area_percent_of_strongest": "<1", "kinetic_energy_and_motion": "Se 70%, In 30%"}, {"frequency_cm-1": 171, "symmetry": "A″", "area_percent_of_strongest": "<1", "kinetic_energy_and_motion": "Se 68%, In 32%"}, {"frequency_cm-1": 174, "symmetry": "A′", "area_percent_of_strongest": 4, "kinetic_energy_and_motion": "Se 82%, In 18%; stretches In–Se"}, {"frequency_cm-1": 181, "symmetry": "A′", "area_percent_of_strongest": 1, "kinetic_energy_and_motion": "Se 64%, In 36%; stretches In–Se"}, {"frequency_cm-1": 187, "symmetry": "A′", "area_percent_of_strongest": "<1", "kinetic_energy_and_motion": "Se 65%, In 35%; stretches In–Se"}, {"frequency_cm-1": 188, "symmetry": "A″", "area_percent_of_strongest": "<1", "kinetic_energy_and_motion": "Se 75%, In 25%; stretches In–Se"}, {"frequency_cm-1": 191, "symmetry": "A″", "area_percent_of_strongest": "<1", "kinetic_energy_and_motion": "Se 64%, In 36%; stretches In–Se"}, {"frequency_cm-1": 192, "symmetry": "A′", "area_percent_of_strongest": 2, "kinetic_energy_and_motion": "Se 68%, In 32%; stretches In–Se"}, {"frequency_cm-1": 195, "symmetry": "A″", "area_percent_of_strongest": "<1", "kinetic_energy_and_motion": "Se 67%, In 33%; stretches In–Se"}, {"frequency_cm-1": 197, "symmetry": "A″", "area_percent_of_strongest": "<1", "kinetic_energy_and_motion": "Se 72%, In 28%; stretches In–Se"}, {"frequency_cm-1": 199, "symmetry": "A′", "area_percent_of_strongest": 3, "kinetic_energy_and_motion": "Se 65%, In 35%; stretches In–Se"}, {"frequency_cm-1": 229, "symmetry": "A″", "area_percent_of_strongest": 2, "kinetic_energy_and_motion": "Se 62%, In 38%; stretches In–Se"}, {"frequency_cm-1": 229, "symmetry": "A′", "area_percent_of_strongest": 4, "kinetic_energy_and_motion": "Se 62%, In 38%; stretches In–Se"}, {"frequency_cm-1": 235, "symmetry": "A′", "area_percent_of_strongest": 14, "kinetic_energy_and_motion": "Se 51%, In 49%; stretches In–Se"}, {"frequency_cm-1": 235, "symmetry": "A″", "area_percent_of_strongest": 3, "kinetic_energy_and_motion": "Se 54%, In 46%; stretches In–Se"}], "optical_modes_by_where_symmetry_allows_them": {"Raman and infrared": "13A′ + 14A″"}, "mean_electronic_permittivity": 7.01}, "measured": ["Measured on In2Se3 (phase not stated): electronic permittivity 9.53."], "structure": {"cell": {"a": 7.093, "b": 12.275, "c": 7.077, "beta": 109.23}, "sites": [["In", "4a", 0, 0.0847, 0], ["In", "4a", 0.0281, 0.2558, 0.5036], ["Se", "4a", 0.1249, 0.4243, 0.3517], ["Se", "4a", 0.138, 0.2669, 0.8956], ["Se", "4a", 0.1781, 0.0801, 0.3912]], "relaxed_in": "r²SCAN+rVV10", "starting_structure": "a calculated one from the Alexandria database"}, "ground_state": {"method": "r²SCAN+rVV10", "program": "dft", "energy_above_hull_meV_per_atom": 9, "magnetic_order": "none"}, "notes_on_the_results": {"notes": ["Its lines under 50 cm⁻¹ aren't counted among the strongest, in the shares or in the efficiencies. They lie close to the laser's own line, and their areas go nearly as the inverse square of an unsure frequency. As calculated, and in percent of the strongest line above 50 cm⁻¹, those areas are 2 at 37, 11 at 42 and 7 at 49 cm⁻¹.", "In the vibration at 140 cm⁻¹, with the largest move of an atom taken as 0.1 Å, the first-order changes of length include +0.02 to +0.08 Å for In–Se (2.52 to 2.64 Å long, and changing most at 2.64).", "For the three strongest lines above 50 cm⁻¹, the sites with at least 15% of the kinetic energy are: Se3 (37%), Se2 (32%) and Se1 (22%) in the A′ line at 140 cm⁻¹; In1 (37%), Se2 (27%) and In2 (19%) in the A′ line at 77 cm⁻¹; Se1 (54%) and In2 (28%) in the A′ line at 58 cm⁻¹. An element's sites are numbered in the structure's order.", "With a least direct gap of only 1.01 eV in r²SCAN+rVV10, the Raman strengths are rough, and in our test a gap of 1.2 eV gave ZnO the wrong strongest line. They grow fast as a gap narrows, so any error in the gap shows in them, and a laser of 2.33 eV that is near the real gap, or above it, gives other strengths, by resonance.", "Polar modes are given at their transverse frequencies, with only the Raman area that is scattered within about 15 cm⁻¹ of those. Their longitudinal and oblique waves scatter at other frequencies, up to 249 cm⁻¹, and are left out of the lines, the total and the shares.", "The remaining notes are on the crystal's structure and ground state.", "The crystal lies 9 meV per atom above another structure of this formula, one built by analogy with a form of In₂S₃, in space group I4_1/amd.", "At its size, the gap in r²SCAN+rVV10 is typically 20 to 40% too narrow, by our tests, and can be under half the real one."]}, "run_times": {"this_property": ["r²SCAN+rVV10 finite-difference Γ-point phonons with their ground state (10 atoms, 100 k-points): 3.3 min on 16 vCPUs (Intel Xeon).", "r²SCAN DFPT permittivity and Born charges with their ground state (10 atoms, 100 k-points, further k-points of its own for the field's response): 90 s on 16 vCPUs (AMD EPYC).", "r²SCAN DFPT Raman tensors and χ⁽²⁾ with their ground state (10 atoms, 4×4×4 k-mesh, 9×9×9 k-mesh for the density and further k-points of its own for the field's response): 29 min on 16 vCPUs (Intel Xeon).", "Together these used 8.9 vCPU-hours."]}}